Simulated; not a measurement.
{"formula": "Ca2Ni3IrSn4", "space_group": "P-4m2", "property": "electric field gradients and quadrupole couplings", "method": {"name": "r²SCAN", "program": "our DFT code", "known_error": "These runs use our DFT code's usual PAW data, as the ground state did."}, "notes": ["The gradients are for atoms at rest. Vzz is the tensor's principal value of largest size. A coupling is the size of eQVzz/h, for the isotope's tabulated quadrupole moment Q (Stone, IAEA, INDC(NDS)-0833, 2021). A site's number counts its element's sites in the structure's order.", "Spin–orbit coupling is left out, which can move the gradients at and beside Ir and Sn. In our tests it moved some heavy elements' by next to nothing, and Bi's in Bi₂Se₃ by over half.", "The gradients are those of the magnetic state, whose order, uneven filling of the orbitals or slight distortion can give a site a gradient or an asymmetry that the structure's symmetry forbids. Where it makes a site's atoms differ, the largest is given. An NQR line leaves out the hyperfine field of that order, which would split it."], "caution": "Some of these results are doubtful; see the notes after them.", "values": {"sites": {"Ca": {"Vzz_1e21_V_per_m2": -0.43, "asymmetry": 0.84, "isotope": "43Ca", "quadrupole_coupling_size_MHz": 0.428, "highest_NQR_line_MHz": 0.085}, "Ni1": {"Vzz_1e21_V_per_m2": -2.45, "asymmetry": 0.0, "isotope": "61Ni", "quadrupole_coupling_size_MHz": 9.59, "highest_NQR_line_MHz": 4.8}, "Ni2": {"Vzz_1e21_V_per_m2": -2.35, "asymmetry": 0.12, "isotope": "61Ni", "quadrupole_coupling_size_MHz": 9.19, "highest_NQR_line_MHz": 4.61}, "Ir": {"Vzz_1e21_V_per_m2": -2.48, "asymmetry": 0.0, "Vzz_axis": "along c", "isotope": "191Ir", "quadrupole_coupling_size_MHz": 49.0, "highest_NQR_line_MHz": 24.5}, "Sn1": {"Vzz_1e21_V_per_m2": -12.9, "asymmetry": 0.0}, "Sn2": {"Vzz_1e21_V_per_m2": -12.4, "asymmetry": 0.0}, "Sn3": {"Vzz_1e21_V_per_m2": 8.91, "asymmetry": 0.35}}}, "structure": {"cell": {"a": 4.34, "c": 10.625}, "sites": [["Ca", "2g", 0, 0.5, 0.2465], ["Ni", "1a", 0, 0, 0], ["Ni", "2g", 0, 0.5, 0.6296], ["Ir", "1b", 0.5, 0.5, 0], ["Sn", "1c", 0.5, 0.5, 0.5], ["Sn", "1d", 0, 0, 0.5], ["Sn", "2g", 0, 0.5, 0.8651]], "relaxed_in": "r²SCAN", "starting_structure": "a calculated one from the Alexandria database"}, "ground_state": {"method": "r²SCAN", "program": "our DFT code", "energy_above_hull_meV_per_atom": 47, "magnetic_order": "antiferromagnetic", "kind_of_order_is_decided_in_this_method": false}, "notes_on_the_results": {"notes": ["At Ir, a coarser mesh of k-points changes the gradient by 8%.", "By Löwdin's projections in our DFT code, Ir's d orbitals hold 8.23 electrons, and dxy + dx²−y² − (dxz + dyz)/2 − dz² is −0.14, with z along the axis of Vzz. These counts move charge from anions to cations, so they compare only between sites with like neighbours, and to about 0.03 electron. A positive imbalance makes Vzz more positive, but uneven p orbitals, which aren't counted, often outweigh it.", "The gradient at Ir is less sure than the known error says.", "The gradient at Ni1 and Ni2 is less sure than the known error says. In our repeats of gradients over 0.3 × 10²¹ V/m² that passed our other checks, our DFT code's and VASP's sizes differed by over a quarter at 17 of 48 sites of Ni, against 4% of the sites of most other elements.", "At Ca, Ni1, Ni2, Sn1, Sn2 and Sn3, a coarser mesh of k-points may change the gradient by up to a quarter, or by 0.04 × 10²¹ V/m² where it is small.", "Where the asymmetry is near 1, Vzz's sign and axis say little.", "The remaining notes are on the crystal's structure and ground state.", "The magnetic order is undecided, since the lowest states are too close to rank with confidence. DFT often gives a metal weak moments that the real one lacks, so this one's may not be real."]}, "run_times": {"this_property": ["Our DFT code, r²SCAN single point with electric field gradients (20 atoms, 512 k-points, spin-polarised): 3.0 min on 16 vCPUs (Intel Xeon).", "Our DFT code, r²SCAN single point with electric field gradients on a coarser k-mesh as a check (20 atoms, 243 k-points, spin-polarised): 6.5 min on 4 vCPUs (Intel Xeon).", "Our DFT code, r²SCAN single point (20 atoms, 243 k-points, spin-polarised): 2.1 min on 16 vCPUs (AMD EPYC).", "Together these used 1.8 vCPU-hours."]}}